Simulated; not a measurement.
{"formula": "Ca4H6O", "space_group": "P4_2/nmc", "property": "band gap", "method": {"name": "HSE06, without phonons or spin–orbit coupling, but for the values that name the coupling", "program": "dft", "known_error": "In our tests on crystals other than halides to which it gave 4 to 6 eV, HSE06 missed 14 measured band gaps by 0.4 eV on average, nearly always too narrow, and 28 edges of absorption by as much, either way."}, "values": {"band_gap_eV": 4.18, "gap_type": "direct", "valence_top_at": "Γ", "conduction_bottom_at": "Γ", "least_direct_gap_eV": 4.18, "band_gap_with_spin_orbit_eV": 4.18}, "structure": {"origin_choice": 2, "cell": {"a": 7.592, "c": 5.465}, "sites": [["Ca", "8g", 0.25, 0.005, 0.0494], ["O", "2a", 0.75, 0.25, 0.75], ["H", "4d", 0.25, 0.25, 0.3033], ["H", "8f", 0.5338, 0.4662, 0.25]], "relaxed_in": "r²SCAN", "starting_structure": "a calculated one from the Alexandria database"}, "ground_state": {"method": "r²SCAN", "program": "dft", "energy_above_hull_meV_per_atom": 33, "band_gap_eV": 3.56, "magnetic_order": "none"}, "notes_on_the_results": {"notes": ["Spin–orbit coupling doesn't change the gap in r²SCAN on this structure, and so is taken not to change HSE06's."]}, "run_times": {"this_property": ["HSE06 single point with band energies (22 atoms, 16 k-points, bands at 1 k-point): 9 s on 16 vCPUs (Intel Xeon).", "r²SCAN+SOC single point with band energies (22 atoms, 45 k-points, with a search for the band edges over many further k-points): 12 s on 16 vCPUs (Intel Xeon).", "Together these used 5.6 vCPU-minutes.", "Of these, the runs added for a study of the band edges with spin–orbit coupling (methods run: r²SCAN+SOC) used 3.2 vCPU-minutes.", "A calculation may also rest on runs that weren't added for it."]}}